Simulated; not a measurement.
{"formula": "SiC", "space_group": "R3m", "property": "second-order optical susceptibility", "method": {"name": "r²SCAN perturbation theory to third order, for the electrons at low frequency with the ions held", "program": "The DFT code, with our own scripts for the figures over directions", "known_error": "In our tests on 17 crystals with gaps over 1.5 eV in r²SCAN, a main entry was typically 15% from the one measured with infrared light and at worst 3 times it, in NaNO₂, and small entries were far rougher."}, "notes": ["The response has local fields but no excitons, and keeps r²SCAN's own gap, which is about 2.7 eV on its k-mesh, though a mesh can miss the band edges.", "d is half of χ⁽²⁾, in Voigt's notation with x along a and z along c. Symmetry, and Kleinman's at low frequency, gives the entries that aren't listed, and all change sign in the inverted crystal.", "A powder's d is Kurtz and Perry's root mean square over orientations, which ignores phase matching. The largest d is a size, without its sign.", "Miller's ratio is the powder's d over the cube of the mean linear susceptibility.", "The remaining notes are on the crystal's structure and ground state.", "The gap in r²SCAN is typically 20 to 30% too narrow, by our tests."], "structure": {"cell": {"a": 3.078, "c": 128.457}, "sites": [["Si", "3a", 0, 0, 0], ["Si", "3a", 0, 0, 0.0392], ["Si", "3a", 0, 0, 0.0784], ["Si", "3a", 0, 0, 0.1177], ["Si", "3a", 0, 0, 0.1569], ["Si", "3a", 0, 0, 0.1961], ["Si", "3a", 0, 0, 0.2353], ["Si", "3a", 0, 0, 0.2745], ["Si", "3a", 0, 0, 0.3138], ["Si", "3a", 0, 0, 0.3922], ["Si", "3a", 0, 0, 0.4706], ["Si", "3a", 0, 0, 0.549], ["Si", "3a", 0, 0, 0.6275], ["Si", "3a", 0, 0, 0.6863], ["Si", "3a", 0, 0, 0.7647], ["Si", "3a", 0, 0, 0.8432], ["Si", "3a", 0, 0, 0.9216], ["C", "3a", 0, 0, 0.0147], ["C", "3a", 0, 0, 0.0539], ["C", "3a", 0, 0, 0.0931], ["C", "3a", 0, 0, 0.1324], ["C", "3a", 0, 0, 0.1716], ["C", "3a", 0, 0, 0.2108], ["C", "3a", 0, 0, 0.25], ["C", "3a", 0, 0, 0.2892], ["C", "3a", 0, 0, 0.3285], ["C", "3a", 0, 0, 0.4069], ["C", "3a", 0, 0, 0.4854], ["C", "3a", 0, 0, 0.5638], ["C", "3a", 0, 0, 0.6422], ["C", "3a", 0, 0, 0.701], ["C", "3a", 0, 0, 0.7795], ["C", "3a", 0, 0, 0.8579], ["C", "3a", 0, 0, 0.9363]], "relaxed_in": "r²SCAN", "starting_structure": "a measured one from the Crystallography Open Database"}, "values": {"powder_d_pm_per_V": 5.84, "largest_d_with_pump_and_harmonic_polarised_alike_pm_per_V": 9.17, "light_polarised_for_that_d": "along c", "d_pm_per_V": {"d33": 9.17, "d31": -5.76, "d22": 0.48}, "refractive_indices_for_light_polarised": {"across c": 2.557, "along c": 2.604}, "miller_ratio_pm_per_V": 0.033}, "measured": ["Measured on SiC (hexagonal, P63mc): refractive index 2.583 (at 1064.2 nm, in the basal plane, 298 K).", "Measured on SiC (moissanite, P63mc): refractive index 2.654 (single crystal, at 755 nm, along c).", "Measured on SiC (phase not stated): refractive index 2.648 (at 589 nm, in the basal plane).", "Measured on SiC (4H, P63mc): refractive index 2.6874 (at 671 nm, along c).", "Measured on SiC (6H, P63mc): refractive index 2.55 (in the basal plane, 300 K, infrared).", "Measured on SiC (carborundum): refractive index 2.69 (single crystal, at 589 nm, along c)."], "ground_state": {"method": "r²SCAN", "program": "dft", "energy_above_hull_meV_per_atom": 0, "magnetic_order": "none"}, "run_times": {"this_property": ["r²SCAN DFPT Raman tensors and χ⁽²⁾ with their ground state (34 atoms, 25 k-points, 675-point k-mesh for the density and further k-points of its own for the field's response): 5.5 min on 16 vCPUs (AMD EPYC)."]}}